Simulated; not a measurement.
{"formula": "Sr2Bi2O5", "space_group": "P2_1/m", "property": "surface energy and band edges", "of": {"face": "(0 0 1)", "termination": "Bi, with 2 O at 0.48 Å beneath it as cut"}, "method": {"name": "r²SCAN on a slab, with HSE06 for the band edges that are marked so", "program": "dft", "known_error": "In our tests on ten faces, ionisation energies were on average 0.4 eV off in HSE06 and 0.8 in r²SCAN, and up to 1.1 and 1.7 too low (MgO), and seven faces' affinities 0.3 and 0.4 eV off on average, and up to 0.9 and 1.2; the surface energy is untested."}, "notes": ["The cut breaks 8.7 Sr–O (2.57 Å) bonds per nm², for the two new faces together.", "The slab is bare and stoichiometric. A learned potential (PET-OMat) chose its cut and starting positions, from which r²SCAN relaxed it, with its middle held. A reconstruction may have been missed."], "values": {"surface_energy_J_per_m2": 0.49, "ionisation_energy_eV": 4.86, "electron_affinity_eV": 2.18, "ionisation_energy_hse06_eV": 5.23, "electron_affinity_hse06_eV": 2.02, "gap_at_face_eV": 2.68, "tensile_surface_stress_averaged_over_directions_N_per_m": -0.1, "outer_atoms_move_out_from_slab_middle_A": {"Bi": 0.01}}, "structure": {"cell": {"a": 7.433, "b": 6.186, "c": 7.666, "beta": 104.49}, "sites": [["Sr", "2e", 0.1058, 0.25, 0.1495], ["Sr", "2e", 0.1325, 0.25, 0.6579], ["Bi", "2e", 0.617, 0.25, 0.0364], ["Bi", "2e", 0.6333, 0.25, 0.5256], ["O", "2e", 0.5162, 0.25, 0.7518], ["O", "4f", 0.1719, 0.5106, 0.4091], ["O", "4f", 0.1865, 0.5106, 0.9276]], "relaxed_in": "r²SCAN", "starting_structure": "a calculated one from the Materials Project", "slab": {"atoms": 54, "thickness_A": 22.3, "surface_cell": {"a": 6.19, "b": 7.43, "gamma": 90.0}}}, "ground_state": {"method": "r²SCAN", "program": "dft", "energy_above_hull_meV_per_atom": 0, "magnetic_order": "none"}, "notes_on_the_results": {"notes": ["The values leave out spin–orbit coupling, which takes the crystal's gap from 2.68 to 2.62 eV, and can move both band edges.", "The remaining notes are on the crystal's structure and ground state.", "Without spin–orbit coupling, a wide gap in r²SCAN of an oxide of Bi is typically within about 10% of the measured edge of absorption."]}, "run_times": {"this_property": ["The learned potential PET-OMat, first guess at the structure, which DFT may not use (18 atoms): 8 s on 4 vCPUs (AMD EPYC).", "The learned potential PET-OMat, screening and relaxations of candidate slabs, 3 runs (at most 128 atoms): from 62 s (1 face) to 8.3 min (15 faces) on 16 vCPUs, summing to 12 min.", "r²SCAN relaxation in a fixed cell, 6 runs (cell with vacuum): from 19 s (54 atoms, 9 k-points, 5 steps) to 54 s (54 atoms, 9 k-points, 4 steps) on 16 vCPUs, summing to 3.5 min.", "r²SCAN single point, 7 runs (cell with vacuum): from 12 s (36 atoms, 12 k-points) to 80 s (54 atoms, 12 k-points) on 16 vCPUs, summing to 4.0 min.", "r²SCAN single point, 5 runs: from 9 s (18 atoms, 48 k-points) to 18 s (36 atoms, 4 k-points, cell with vacuum) on 4 vCPUs (AMD EPYC), summing to 64 s.", "r²SCAN single point with band energies, 3 runs (cell with vacuum): from 29 s (54 atoms, 12 k-points, bands at 16 k-points) to 90 s (90 atoms, 8 k-points, bands at 14 k-points) on 16 vCPUs (AMD EPYC), summing to 3.1 min.", "r²SCAN single point with band energies (18 atoms, 24 k-points, bands at 1 k-point): 6 s on 4 vCPUs (AMD EPYC).", "HSE06 single point with band energies (18 atoms, 24 k-points, bands at 3 k-points): 20 s on 16 vCPUs (AMD EPYC).", "HSE06 single point, 3 runs (4 k-points, cell with vacuum): from 26 s (36 atoms) to 96 s (54 atoms) on 16 vCPUs, summing to 2.7 min.", "Together these used 6.9 vCPU-hours.", "These runs were for 3 cuts of its faces together."]}}